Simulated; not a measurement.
{"series": "The ions of MoOₙ(OH), in the gas", "what_changes": "the number of O ligands, n", "about": "These values are gathered from the members' own records, and the series may have further members that aren't given here. A pair of members is compared in the methods that have both. The methods disagree on it if two put it in opposite orders, each by more than any stated margin, and it's otherwise too close to tell if one is within that margin. Signs are counted likewise. A percentage is null where the mean size is within the margin. Agreement between methods doesn't show that they're right.", "quantities": [{"quantity": "the vertical ionisation energy, in eV", "methods_and_checks": ["Single points in PySCF, in a triple-zeta basis with diffuse functions (quadruple zeta for CCSD(T)), on ωB97X-D3(BJ) structures, with a shared spin–orbit shift and, unless the value is vertical, zero-point energy. A member may never have been made. The check that follows covers only the members that are marked as within it. On 24 measured vertical ionisation energies of transition metals' compounds (d⁰ and d¹⁰ halides and oxides, metallocenes and two carbonyls), ωB97M-V is off by a mean of 0.22 eV (2.3%), which passes the limit of 5% that was set beforehand, as do its trends."], "members": [{"member": "Mo(OH)", "ωB97M-V": 7.48, "PBE0-D3(BJ)": 7.66, "r²SCAN-D4": 7.85, "B2GP-PLYP-D3(BJ)": 7.53, "CCSD(T)": 7.65}, {"member": "MoO(OH)", "ωB97M-V": 7.99, "PBE0-D3(BJ)": 8.11, "r²SCAN-D4": 8.17, "B2GP-PLYP-D3(BJ)": 7.93, "CCSD(T)": 8.06}, {"member": "MoO2(OH)", "ωB97M-V": 9.35, "PBE0-D3(BJ)": 9.33, "r²SCAN-D4": 9.15, "B2GP-PLYP-D3(BJ)": 8.91, "CCSD(T)": 9.13}], "agreement": {"margin": 0.05, "all methods": {"on_each_member's_sign": {"agree": 3, "disagree": 0}, "on_each_pair's_order": {"agree": 3, "disagree": 0}}, "PBE0-D3(BJ) against ωB97M-V": {"on_each_member's_sign": {"agree": 3, "disagree": 0}, "on_each_pair's_order": {"agree": 3, "disagree": 0}, "mean_difference": 0.0933, "mean_absolute_difference_as_percent_of_the_mean_size": 1.3, "mean_absolute_difference_in_changes_between_members_as_percent_of_their_mean_size": 10.7}, "r²SCAN-D4 against ωB97M-V": {"on_each_member's_sign": {"agree": 3, "disagree": 0}, "on_each_pair's_order": {"agree": 3, "disagree": 0}, "mean_difference": 0.117, "mean_absolute_difference_as_percent_of_the_mean_size": 3.0, "mean_absolute_difference_in_changes_between_members_as_percent_of_their_mean_size": 30.5}, "B2GP-PLYP-D3(BJ) against ωB97M-V": {"on_each_member's_sign": {"agree": 3, "disagree": 0}, "on_each_pair's_order": {"agree": 3, "disagree": 0}, "mean_difference": -0.15, "mean_absolute_difference_as_percent_of_the_mean_size": 2.2, "mean_absolute_difference_in_changes_between_members_as_percent_of_their_mean_size": 26.2}, "CCSD(T) against ωB97M-V": {"on_each_member's_sign": {"agree": 3, "disagree": 0}, "on_each_pair's_order": {"agree": 3, "disagree": 0}, "mean_difference": 0.00667, "mean_absolute_difference_as_percent_of_the_mean_size": 1.9, "mean_absolute_difference_in_changes_between_members_as_percent_of_their_mean_size": 20.9}}}, {"quantity": "the adiabatic ionisation energy, in eV", "methods_and_checks": ["Single points in PySCF, in a triple-zeta basis with diffuse functions (quadruple zeta for CCSD(T)), on ωB97X-D3(BJ) structures, with a shared spin–orbit shift and, unless the value is vertical, zero-point energy. A member may never have been made. Each ion has the lowest form that any start reached. Other isomers weren't searched for, and may lie lower. The check that follows covers only the members that are marked as within it. On 23 measured adiabatic ionisation energies of transition metals' compounds (small oxides, carbonyls, Cp compounds and three monofluorides), ωB97M-V is off by a mean of 0.22 eV (2.9%), which passes the limit of 5% that was set beforehand, as do its trends."], "members": [{"member": "Mo(OH)", "ωB97M-V": 7.39, "PBE0-D3(BJ)": 7.57, "r²SCAN-D4": 7.76, "B2GP-PLYP-D3(BJ)": 7.46, "CCSD(T)": 7.58}, {"member": "MoO(OH)", "ωB97M-V": 7.86, "PBE0-D3(BJ)": 7.98, "r²SCAN-D4": 8.07, "B2GP-PLYP-D3(BJ)": 7.86, "CCSD(T)": 8.0}, {"member": "MoO2(OH)", "ωB97M-V": 9.05, "PBE0-D3(BJ)": 8.98, "r²SCAN-D4": 8.87, "B2GP-PLYP-D3(BJ)": 8.7, "CCSD(T)": 8.92}], "agreement": {"margin": 0.05, "all methods": {"on_each_member's_sign": {"agree": 3, "disagree": 0}, "on_each_pair's_order": {"agree": 3, "disagree": 0}}, "PBE0-D3(BJ) against ωB97M-V": {"on_each_member's_sign": {"agree": 3, "disagree": 0}, "on_each_pair's_order": {"agree": 3, "disagree": 0}, "mean_difference": 0.0767, "mean_absolute_difference_as_percent_of_the_mean_size": 1.5, "mean_absolute_difference_in_changes_between_members_as_percent_of_their_mean_size": 15.1}, "r²SCAN-D4 against ωB97M-V": {"on_each_member's_sign": {"agree": 3, "disagree": 0}, "on_each_pair's_order": {"agree": 3, "disagree": 0}, "mean_difference": 0.133, "mean_absolute_difference_as_percent_of_the_mean_size": 3.1, "mean_absolute_difference_in_changes_between_members_as_percent_of_their_mean_size": 33.1}, "B2GP-PLYP-D3(BJ) against ωB97M-V": {"on_each_member's_sign": {"agree": 3, "disagree": 0}, "on_each_pair's_order": {"agree": 3, "disagree": 0}, "mean_difference": -0.0933, "mean_absolute_difference_as_percent_of_the_mean_size": 1.7, "mean_absolute_difference_in_changes_between_members_as_percent_of_their_mean_size": 25.3}, "CCSD(T) against ωB97M-V": {"on_each_member's_sign": {"agree": 3, "disagree": 0}, "on_each_pair's_order": {"agree": 3, "disagree": 0}, "mean_difference": 0.0667, "mean_absolute_difference_as_percent_of_the_mean_size": 1.9, "mean_absolute_difference_in_changes_between_members_as_percent_of_their_mean_size": 19.3}}}, {"quantity": "the adiabatic electron affinity, in eV", "methods_and_checks": ["Single points in PySCF, in a triple-zeta basis with diffuse functions (quadruple zeta for CCSD(T)), on ωB97X-D3(BJ) structures, with a shared spin–orbit shift and, unless the value is vertical, zero-point energy. A member may never have been made. Each ion has the lowest form that any start reached. Other isomers weren't searched for, and may lie lower. The check that follows covers only the members that are marked as within it. On 36 measured adiabatic electron affinities of transition metals' compounds (mostly oxides and carbonyls, with only two halides), ωB97M-V is off by a mean of 0.20 eV (9.8%), which passes the limit of 12% that was set beforehand, as do its trends."], "members": [{"member": "Mo(OH)", "ωB97M-V": 0.74, "PBE0-D3(BJ)": 0.5, "r²SCAN-D4": 0.49, "B2GP-PLYP-D3(BJ)": 0.64, "CCSD(T)": 0.8}, {"member": "MoO(OH)", "ωB97M-V": 1.07, "PBE0-D3(BJ)": 0.82, "r²SCAN-D4": 0.77, "B2GP-PLYP-D3(BJ)": 0.97, "CCSD(T)": 1.06}, {"member": "MoO2(OH)", "ωB97M-V": 1.98, "PBE0-D3(BJ)": 1.76, "r²SCAN-D4": 1.66, "B2GP-PLYP-D3(BJ)": 1.8, "CCSD(T)": 1.96}], "agreement": {"margin": 0.05, "all methods": {"on_each_member's_sign": {"agree": 3, "disagree": 0}, "on_each_pair's_order": {"agree": 3, "disagree": 0}}, "PBE0-D3(BJ) against ωB97M-V": {"on_each_member's_sign": {"agree": 3, "disagree": 0}, "on_each_pair's_order": {"agree": 3, "disagree": 0}, "mean_difference": -0.237, "mean_absolute_difference_as_percent_of_the_mean_size": 18.7, "mean_absolute_difference_in_changes_between_members_as_percent_of_their_mean_size": 2.4}, "r²SCAN-D4 against ωB97M-V": {"on_each_member's_sign": {"agree": 3, "disagree": 0}, "on_each_pair's_order": {"agree": 3, "disagree": 0}, "mean_difference": -0.29, "mean_absolute_difference_as_percent_of_the_mean_size": 23.0, "mean_absolute_difference_in_changes_between_members_as_percent_of_their_mean_size": 5.6}, "B2GP-PLYP-D3(BJ) against ωB97M-V": {"on_each_member's_sign": {"agree": 3, "disagree": 0}, "on_each_pair's_order": {"agree": 3, "disagree": 0}, "mean_difference": -0.127, "mean_absolute_difference_as_percent_of_the_mean_size": 10.0, "mean_absolute_difference_in_changes_between_members_as_percent_of_their_mean_size": 6.5}, "CCSD(T) against ωB97M-V": {"on_each_member's_sign": {"agree": 3, "disagree": 0}, "on_each_pair's_order": {"agree": 3, "disagree": 0}, "mean_difference": 0.01, "mean_absolute_difference_as_percent_of_the_mean_size": 2.4, "mean_absolute_difference_in_changes_between_members_as_percent_of_their_mean_size": 6.5}}}, {"quantity": "the peak of the total cross section for ionisation by electrons, in Å²", "methods_and_checks": ["The binary-encounter-Bethe (BEB) model, on PySCF's Hartree–Fock orbitals with its threshold moved to DFT's ionisation energy, or on G₀W₀'s levels from ωB97X-D3(BJ). Both have core potentials beyond Ne. On 1 measured peak cross section of a transition metal's compound, BEB on Hartree–Fock's levels is off by 0.30 Å² (2.0%), but that is too few to judge."], "members": [{"member": "Mo(OH)", "BEB on Hartree–Fock's levels": 7.44, "BEB on G₀W₀'s levels": 9.04}, {"member": "MoO(OH)", "BEB on Hartree–Fock's levels": 7.59, "BEB on G₀W₀'s levels": 9.04}, {"member": "MoO2(OH)", "BEB on Hartree–Fock's levels": 8.09, "BEB on G₀W₀'s levels": 9.71}], "agreement": {"BEB on G₀W₀'s levels against BEB on Hartree–Fock's levels": {"on_each_member's_sign": {"agree": 3, "disagree": 0}, "on_each_pair's_order": {"agree": 2, "disagree": 0, "too_close_to_tell": 1}, "mean_difference": 1.56, "mean_absolute_difference_as_percent_of_the_mean_size": 20.2, "mean_absolute_difference_in_changes_between_members_as_percent_of_their_mean_size": 26.2}}}, {"quantity": "the mean static electronic polarisability, in Å³", "methods_and_checks": ["ωB97M-V without its VV10 term, in PySCF, with all electrons in x2c-TZVPPall and diffuse functions. The polarisability is the electronic part alone, from the dipole in small static fields. The check that follows covers only the members that are marked as within it. On 16 measured polarisabilities (of hydrides, halides, three metallocenes and OsO4), ωB97M-V is off by a mean of 0.31 Å³ (3.6%), which passes the limit of 6% that was set beforehand, as do its trends."], "members": [{"member": "Mo(OH)", "ωB97M-V": 10.0}, {"member": "MoO(OH)", "ωB97M-V": 8.01}, {"member": "MoO2(OH)", "ωB97M-V": 7.2}]}]}